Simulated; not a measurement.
{"formula": "Rb2Sb2Se3S", "space_group": "P1", "property": "point defect", "of": {"defect": "Se vacancy", "site": ["Se", "1a", 0.9313, 0.4637, 0.9297]}, "method": {"name": "DD-RSH-CAM supercell at one k-point, with the atoms held where r²SCAN+rVV10 left them after a search in PBEsol, and corrected for its size", "program": "VASP 6.6.1, with our DFT code for the band gap and the permittivities, and pydefect 0.10.1 for the correction", "known_error": "Seven anion vacancies' levels were 0.2 eV from measured ones on average."}, "notes": ["The remaining notes are on the crystal's structure and ground state.", "The gap in r²SCAN+rVV10 is typically 20 to 30% too narrow, by our tests."], "caution": "Some of these results are doubtful; see the notes after them.", "values": {"host_band_gap_eV": 2.66, "stable_charges": [2, 1, 0], "further_charges_may_be_stable": true, "transition_levels": [{"charges": "+2/+1", "above_valence_band_eV": 0.94, "below_conduction_band_eV": 1.71}, {"charges": "+1/0", "above_valence_band_eV": 1.22, "below_conduction_band_eV": 1.44}]}, "structure": {"cell": {"a": 6.63, "b": 6.794, "c": 7.117, "alpha": 113.72, "beta": 106.92, "gamma": 93.58}, "sites": [["Rb", "1a", 0, 0, 0], ["Rb", "1a", 0.3137, 0.7146, 0.4805], ["Sb", "1a", 0.5668, 0.44, 0.9929], ["Sb", "1a", 0.7319, 0.2567, 0.4662], ["Se", "1a", 0.3674, 0.2346, 0.5242], ["Se", "1a", 0.8017, 0.6285, 0.4579], ["Se", "1a", 0.9313, 0.4637, 0.9297], ["S", "1a", 0.5105, 0.0928, 0.0101]], "relaxed_in": "r²SCAN+rVV10", "starting_structure": "a calculated one from the Open Quantum Materials Database"}, "ground_state": {"method": "r²SCAN+rVV10", "program": "our DFT code", "energy_above_hull_meV_per_atom": 21, "magnetic_order": "none"}, "notes_on_the_results": {"notes": ["Charges from +2 to 0 were calculated, in a supercell of 48 atoms whose images lie 12.6 Å apart. There, at one mean-value k-point, away from Γ, VASP relaxed nine defect structures with PBEsol, and then, with r²SCAN+rVV10, the best at each charge that the defect held. A relaxation stops, often at its first step in the second functional, once it is predicted to gain under 4 meV more in the first or 8 meV in the second, and that gain is counted. One that runs out of steps may have up to 50 meV left. The size correction (after Kumagai and Oba) uses a static permittivity of 5 to 32 by axis. Of two sites it is on the one that is lowest at a charge of +2, by 0.14 eV in PBEsol. Its other charges were started only there, and on another site its levels may differ.", "VASP then ran DD-RSH-CAM on three of the defect's structures and on the perfect cell, with the atoms held. Those are the states that were stable in r²SCAN or might become so, and the hybrid hasn't tested any other charge. The valence-band top is the perfect cell's highest level, moved by r²SCAN's step from its k-point to the true top, and the gap of 2.7 eV is DD-RSH-CAM's by our DFT code. These values leave out spin–orbit coupling, which narrows the ground state's gap by 0.05 eV. DD-RSH-CAM's share of exact exchange falls from 100% at short range to 18% at long range, which is the inverse of the crystal's electronic permittivity, and is half way between at 0.4 Å.", "As the Fermi level rises through the gap, the defect's charge goes from +2 to +1, then 0. (+2/+1) lies 0.94 eV above the valence-band top and 1.71 eV below the conduction-band bottom. (+1/0) lies 1.22 eV above the valence-band top and 1.44 eV below the conduction-band bottom. No negative state was found to be stable in the gap.", "Counting from the valence-band top, the study from r²SCAN+rVV10's energies, in HSE06's gap of 2.1 eV, has (+2/+1) at 0.59 eV; (+1/0) at 0.77 eV. That puts (+2/+1) 1.56 eV and (+1/0) 1.37 eV below HSE06's conduction-band bottom.", "At a charge of +2, its 2 nearest Sb (at first 2.59 to 2.85 Å away) move by 0.2 to 0.8 Å outwards. At a charge of +1, with one unpaired electron and 66% of the atoms' spin on one Sb, its 2 nearest Sb (at first 2.59 to 2.85 Å away) move by up to 0.3 Å outwards and 0.1 Å inwards. At a charge of 0, its 2 nearest Sb (at first 2.59 to 2.85 Å away) move by up to 0.4 Å inwards.", "At a charge of +1, DD-RSH-CAM leaves a force of 0.7 eV/Å, net of any in the perfect cell, on an atom, so that state might gain up to some tenths of an eV by relaxing.", "It didn't settle on every site, so a lower one may have been missed. No run was made at a negative charge, since the search stops where PBEsol shows no level of the defect's own for more electrons, so such a state isn't ruled out."]}, "run_times": {"this_property": ["Our DFT code, r²SCAN DFPT permittivity and Born charges with their ground state (8 atoms, 4×4×4 k-mesh, further k-points of its own for the field's response): 71 s on 16 vCPUs (Intel Xeon).", "Our DFT code, RPA@r²SCAN dielectric matrix at one q-point with its ground state (8 atoms, 2 k-points, 1,146 empty bands, 150 eV screening cutoff): 22 s on 16 vCPUs (Intel Xeon).", "Our DFT code, DD-RSH-CAM single point (8 atoms, 48 k-points): 3.9 min on 16 vCPUs (Intel Xeon).", "Our DFT code, DD-RSH-CAM's screened stand-in single point with band energies (8 atoms, 48 k-points, bands at 3 k-points): 4.2 min on 16 vCPUs (Intel Xeon).", "Our DFT code, r²SCAN single point (8 atoms, 36 k-points): 9 s on 4 vCPUs (Intel Xeon).", "Our DFT code, r²SCAN single point (8 atoms, 150 k-points): 10 s on 16 vCPUs (Intel Xeon).", "Our DFT code, r²SCAN single point with band energies (8 atoms, 36 k-points, bands at 155 k-points): 17 s on 16 vCPUs (Intel Xeon).", "Our DFT code, r²SCAN single point with band energies, 4 runs (8 atoms): from 15 s (36 k-points, bands at 15 k-points) to 26 s (36 k-points, bands at 80 k-points) on 4 vCPUs (Intel Xeon), summing to 81 s.", "Our DFT code, HSE06 single point with band energies (8 atoms, 48 k-points, bands at 3 k-points): 3.4 min on 16 vCPUs (Intel Xeon).", "Our DFT code, r²SCAN DFPT Γ-point phonons, permittivity and Born charges with their ground state (8 atoms, 4×4×4 k-mesh, further k-points of its own for the field's response): 54 s on 16 vCPUs (AMD EPYC).", "pydefect, finite-size charge corrections, 10 runs: 2 to 3 s each on 4 vCPUs (AMD EPYC), summing to 22 s.", "Its runs, timed or not, include those on the perfect crystal, and the semilocal search for the defect's structures."]}}